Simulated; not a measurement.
{"formula": "WGe2", "space_group": "Pnma", "property": "orbital make-up of the electronic states", "method": {"name": "r²SCAN, with Löwdin's projections of the states", "program": "our DFT code", "known_error": "In our tests on 61 crystals, our DFT code and VASP agreed within 0.05 eV on a centre and 1 point on a share nine times in ten, but another choice of orbitals often changes a share by 10 to 60% of itself, and typically moves a centre by 0.1 eV, or by 0.3 for an early metal's d and 0.7 for a metal's p."}, "notes": ["Our DFT code projects the states on free atoms' orbitals, made orthogonal by Löwdin's method, and our own script averages over energy, so counts and shares are approximate.", "A shell's centre is the mean energy of the middle 80% of its filled states, over all its element's atoms, and its marks are the means around their 10% and 90% points. Its count includes its share of the bonds, so a formally empty shell has one too.", "Energies are from the Fermi level, and states are counted down to −17 eV. A shell may have gaps between its marks, so its centre is a mean and needn't be a level. Weight in a distant band can pull a mark far out, and the centre too.", "Densities of states are of both spins, and are converged to about 5%, except beside narrow peaks and in dips. Those at the Fermi level are averaged over about 0.1 eV, so beside a steep edge they take in its tail.", "The rest of the states lies in shells that aren't named, such as most elements' outer s, or in no orbital, as between the atoms. Most metals' empty p shells aren't projected on, so their neighbours' counts and shares take in part of that weight.", "These states are calculated without spin–orbit coupling, which would split W 5d."], "caution": "The crystal's structure or ground state is in some doubt; see the notes after the results.", "values": {"filled_shells": {"W 5d": {"electrons_per_atom": 5.3, "centre_eV": -2.81, "lower_mark_eV": -7.1, "upper_mark_eV": -0.9}, "Ge 4s": {"electrons_per_atom": 1.3, "centre_eV": -9.29, "lower_mark_eV": -12.6, "upper_mark_eV": -4.4}, "Ge 4p": {"electrons_per_atom": 2.7, "centre_eV": -4.35, "lower_mark_eV": -9.9, "upper_mark_eV": -1.7}}, "states_at_the_fermi_level_per_eV_per_atom": 0.11, "mean_states_per_eV_per_atom_in_ranges_from_the_fermi_level": {"−1.5 to 0 eV": 0.35, "−0.3 to 0 eV": 0.12, "0 to 0.3 eV": 0.083, "0 to 1.5 eV": 0.25}, "shares_at_the_fermi_level_percent": {"W 5d": 85, "Ge 4p": 12, "Ge 4s": 1, "the rest": 2}, "states_at_the_fermi_level_per_eV_per_atom_of_its_element": {"W 5d": 0.28, "Ge 4s": 0.002, "Ge 4p": 0.019}}, "structure": {"cell": {"a": 6.377, "b": 3.466, "c": 8.538}, "sites": [["W", "4c", 0.2486, 0.25, 0.1706], ["Ge", "4c", 0.0645, 0.25, 0.8685], ["Ge", "4c", 0.1337, 0.25, 0.4598]], "relaxed_in": "r²SCAN", "starting_structure": "a calculated one from the Materials Project"}, "ground_state": {"method": "r²SCAN", "program": "our DFT code", "energy_above_hull_meV_per_atom": 69, "magnetic_order": "none"}, "notes_on_the_results": {"notes": ["Within 1.5 eV of the Fermi level the density of states, per eV and atom and averaged over about 0.1 eV, is highest (0.69) at the lower end of that range. Within 1.5 eV of the Fermi level it is lowest (0.080) at +0.20 eV.", "The remaining notes are on the crystal's structure and ground state.", "Learned potentials relaxed some other structures of this formula and put them higher, and DFT didn't calculate them, so one may still be lower."]}, "run_times": {"this_property": ["Our DFT code, r²SCAN single point with density of states (12 atoms, 240 k-points, 1,672-point k-mesh for the density of states): 35 s on 16 vCPUs (AMD EPYC)."]}}